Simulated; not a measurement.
{"formula": "CoSO4", "space_group": "P3_121", "property": "band gap", "method": {"name": "HSE06, without phonons or spin–orbit coupling", "program": "dft", "known_error": "In our tests on 44 magnetic insulators of 3d metals, HSE06 missed the measured gap, mostly an edge of absorption, by 0.7 eV on average, and was usually too wide."}, "notes": ["Whether the gap is direct is judged in the zone of the magnetic cell, which is twice as large as the crystal's primitive cell and folds its bands.", "Excitations within a partly filled d shell can absorb light far below this gap.", "The remaining notes are on the crystal's structure and ground state.", "r²SCAN+U can choose the wrong magnetic order, or give one to a crystal that really has none."], "structure": {"cell": {"a": 4.879, "c": 11.536}, "sites": [["Co", "3a", 0.4641, 0, "1/3"], ["S", "3b", 0.4556, 0, "5/6"], ["O", "6c", 0.062, 0.6592, 0.2694], ["O", "6c", 0.1406, 0.7233, 0.8079]], "relaxed_in": "r²SCAN+U (U = 2.3 eV on Co)", "starting_structure": "a calculated one from the Alexandria database"}, "values": {"band_gap_eV": 5.17, "gap_type": "indirect, but nearly direct", "least_direct_gap_eV": 5.2, "sizes_of_the_largest_moments_within_atomic_spheres_μB": {"Co": 2.56}}, "measured": ["Measured on CoSO4 (Pnma): ordered moment 3.22 μB (for Co, 4.2 K, neutron diffraction).", "Measured on CoSO4 (β, Pnma): ordered moment 3.84 μB (for Co, 4.2 K, neutron diffraction).", "Measured on CoSO4 (β, Pnma): ordered moment 3.8 μB (for Co, 4.2 K)."], "ground_state": {"method": "r²SCAN+U", "program": "dft", "energy_above_hull_meV_per_atom": 42, "band_gap_eV": 4.0, "magnetic_order": "antiferromagnetic"}, "notes_on_the_results": {"notes": ["The remaining notes are on the crystal's structure and ground state.", "The crystal lies 42 meV per atom above another structure of this formula, one from the Materials Project in space group Cmcm."]}, "run_times": {"this_property": ["HSE06 single point with band energies (36 atoms, 15 k-points, bands at 6 k-points, spin-polarised): 3.0 min on 16 vCPUs (AMD EPYC)."]}}